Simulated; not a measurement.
{"formula": "C16H20S2", "space_group": "C222_1", "property": "electric field gradients and quadrupole couplings", "method": {"name": "r²SCAN+rVV10", "program": "dft", "known_error": "In our tests on 74 crystals, 83 quadrupole couplings of various elements lay typically 10% from the measured ones, and within 25% four times in five, though small ones can be far off."}, "notes": ["The gradients are for atoms at rest. Vzz is the tensor's principal value of largest size. A coupling is the size of eQVzz/h, for the isotope's tabulated quadrupole moment Q (Stone, IAEA, INDC(NDS)-0833, 2021). A site's number counts its element's sites in the structure's order.", "Our tests had no ²H. Where water or a CH₃, NH₃ or NH₄ group turns, a measured coupling is an average, and can be far smaller."], "caution": "The crystal's structure or ground state is in some doubt; see the notes after the results.", "structure": {"cell": {"a": 7.405, "b": 9.689, "c": 18.004}, "sites": [["C", "8c", 0.0397, 0.1424, 0.3763], ["C", "8c", 0.0875, 0.0019, 0.4113], ["C", "8c", 0.1037, 0.4343, 0.9237], ["C", "8c", 0.1411, 0.0965, 0.6526], ["C", "8c", 0.1342, 0.4019, 0.8433], ["C", "8c", 0.1955, 0.4634, 0.1948], ["C", "8c", 0.2091, 0.2028, 0.3381], ["C", "8c", 0.2503, 0.018, 0.461], ["H", "8c", 0.0106, 0.213, 0.0812], ["H", "8c", 0.0278, 0.0401, 0.9416], ["H", "8c", 0.0125, 0.3617, 0.8168], ["H", "8c", 0.025, 0.1097, 0.6894], ["H", "8c", 0.0699, 0.1265, 0.1637], ["H", "8c", 0.0834, 0.3903, 0.1951], ["H", "8c", 0.1742, 0.1978, 0.6296], ["H", "8c", 0.1832, 0.2247, 0.2795], ["H", "8c", 0.2292, 0.4855, 0.2528], ["H", "8c", 0.2485, 0.2999, 0.3644], ["S", "8c", 0.1077, 0.4125, 0.5329]], "relaxed_in": "r²SCAN+rVV10", "starting_structure": "a measured one from the Crystallography Open Database"}, "values": {"sites": {"C1": {"Vzz_1e21_V_per_m2": -0.86, "asymmetry": 0.54}, "C2": {"Vzz_1e21_V_per_m2": -0.61, "asymmetry": 0.34}, "C3": {"Vzz_1e21_V_per_m2": -2.34, "asymmetry": 0.49}, "C4": {"Vzz_1e21_V_per_m2": -0.64, "asymmetry": 0.65}, "C5": {"Vzz_1e21_V_per_m2": -0.6, "asymmetry": 0.64}, "C6": {"Vzz_1e21_V_per_m2": -0.68, "asymmetry": 0.74}, "C7": {"Vzz_1e21_V_per_m2": -0.66, "asymmetry": 0.78}, "C8": {"Vzz_1e21_V_per_m2": 1.96, "asymmetry": 0.51}, "H1": {"Vzz_1e21_V_per_m2": 2.72, "asymmetry": 0.02, "isotope": "2H", "quadrupole_coupling_size_MHz": 0.188, "highest_NQR_line_MHz": 0.142}, "H2": {"Vzz_1e21_V_per_m2": 2.75, "asymmetry": 0.02, "isotope": "2H", "quadrupole_coupling_size_MHz": 0.19, "highest_NQR_line_MHz": 0.143}, "H3": {"Vzz_1e21_V_per_m2": 2.77, "asymmetry": 0.02, "isotope": "2H", "quadrupole_coupling_size_MHz": 0.191, "highest_NQR_line_MHz": 0.144}, "H4": {"Vzz_1e21_V_per_m2": 2.76, "asymmetry": 0.01, "isotope": "2H", "quadrupole_coupling_size_MHz": 0.19, "highest_NQR_line_MHz": 0.143}, "H5": {"Vzz_1e21_V_per_m2": 2.75, "asymmetry": 0.02, "isotope": "2H", "quadrupole_coupling_size_MHz": 0.19, "highest_NQR_line_MHz": 0.143}, "H6": {"Vzz_1e21_V_per_m2": 2.78, "asymmetry": 0.01, "isotope": "2H", "quadrupole_coupling_size_MHz": 0.192, "highest_NQR_line_MHz": 0.145}, "H7": {"Vzz_1e21_V_per_m2": 2.76, "asymmetry": 0.01, "isotope": "2H", "quadrupole_coupling_size_MHz": 0.191, "highest_NQR_line_MHz": 0.144}, "H8": {"Vzz_1e21_V_per_m2": 2.76, "asymmetry": 0.01, "isotope": "2H", "quadrupole_coupling_size_MHz": 0.191, "highest_NQR_line_MHz": 0.144}, "H9": {"Vzz_1e21_V_per_m2": 2.73, "asymmetry": 0.01, "isotope": "2H", "quadrupole_coupling_size_MHz": 0.189, "highest_NQR_line_MHz": 0.142}, "H10": {"Vzz_1e21_V_per_m2": 2.74, "asymmetry": 0.02, "isotope": "2H", "quadrupole_coupling_size_MHz": 0.19, "highest_NQR_line_MHz": 0.143}, "S": {"Vzz_1e21_V_per_m2": -26.8, "asymmetry": 0.71, "Vzz_axis": "at 90° to its shortest bond (to C)", "isotope": "33S", "quadrupole_coupling_size_MHz": 45.1, "highest_NQR_line_MHz": 24.3}}}, "ground_state": {"method": "r²SCAN+rVV10", "program": "dft", "energy_above_hull_meV_per_atom": 116, "magnetic_order": "none"}, "notes_on_the_results": {"notes": ["By Löwdin's projections, S's p orbital along the axis of Vzz holds 1.86 electrons, and the two across it 1.13 each on average. These counts move charge from anions to cations, so they compare only between sites with like neighbours, and to about 0.03 electron. In our tests such counts followed large changes of a gradient, but not always those of about 10%.", "The remaining notes are on the crystal's structure and ground state.", "In our tests on crystals of molecules, so narrow a gap in r²SCAN+rVV10 was typically 25 to 40% narrower than HSE06's, which may itself be too narrow."]}, "run_times": {"this_property": ["r²SCAN+rVV10 single point with electric field gradients (76 atoms, 72 k-points): 20 s on 16 vCPUs (AMD EPYC).", "r²SCAN+rVV10 single point (76 atoms, 72 k-points): 42 s on 16 vCPUs (AMD EPYC).", "Together these used 17 vCPU-minutes."]}}